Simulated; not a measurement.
{"formula": "SmBi2O4I", "space_group": "P4/mmm", "property": "Seebeck coefficient against doping and temperature", "of": {"carriers": "electrons"}, "method": {"name": "Boltzmann equation at a constant relaxation time, on HSE06's bands without spin–orbit coupling, as our own script fitted them to its levels and r²SCAN's", "program": "Our DFT code and BoltzTraP2 26.3.1", "known_error": "In our only tests with gaps over 1 eV in r²SCAN, on three oxides and TiCoSb, whose gaps reach 2.2 eV, it fell short of all 14 measured coefficients, typically by a third. Those tests were with spin–orbit coupling."}, "notes": ["BoltzTraP2 interpolated the bands from 257 k-points that symmetry leaves distinct, and misses further points near the edges by about 1 meV.", "Each mass is that of one parabolic band with as many electrons and the same conductivity or Seebeck coefficient.", "The values without an axis are for grains of all orientations side by side.", "While one sign of carrier conducts, the coefficient depends on how the relaxation time changes with energy, and not on its length. The second set of values has scattering in proportion to the density of states, which in doped crystals missed measurements by more, nearly always falling short, and sometimes had the wrong sign.", "The highest power factor is sought among the dopings of 10¹⁷ to 10²¹ per cm³ that give the coefficient the carriers' own sign, and leave the Fermi level within 0.5 eV of the gap.", "Doping only moves the Fermi level in the static crystal's bands, which is crude at 10²¹ per cm³. Phonon drag and polarons are left out, and whether the crystal can be so doped or so heated isn't calculated.", "The remaining notes are on the crystal's structure and ground state.", "Sm is calculated as trivalent, with its 4f electrons held in the core, so their moment and levels are left out. Its PAW file is pslibrary's, regenerated with an added f projector that was set by agreement with VASP.", "Sm's empty 4f level may really lie below the conduction band, and narrow the gap.", "The gap in r²SCAN is typically 20 to 30% too narrow, by our tests.", "With spin–orbit coupling a gap in r²SCAN is usually too narrow, so it needn't be nearer the real one than the gap without.", "The ground state's values with spin–orbit coupling are our DFT code's without it, plus the changes that VASP finds in r²SCAN, since our DFT code can't add it with our PAW files that hold 4f electrons in the core."], "caution": "Some of these results are doubtful; see the notes after them.", "values": {"net_doping_per_cm3": [1e+18, 1e+19, 1e+20, 1e+21], "seebeck_coefficient_microvolt_per_K": {"300 K": [-319, -140, -38, null], "600 K": [-409, -218, -75, null], "900 K": [-464, -270, -107, null]}, "seebeck_coefficient_with_scattering_by_density_of_states_microvolt_per_K": {"300 K": [-271, -102, -17, null], "600 K": [-357, -170, -38, null], "900 K": [-408, -216, -62, null]}, "seebeck_coefficient_by_axis_microvolt_per_K": {"a": {"300 K": [-320, -140, -39, null], "600 K": [-410, -219, -77, null], "900 K": [-466, -272, -110, null]}, "c": {"300 K": [-317, -138, -33, null], "600 K": [-405, -214, -62, null], "900 K": [-454, -259, -86, null]}}, "conductivity_over_relaxation_time_1e18_per_ohm_m_s": {"300 K": [0.12, 1.2, 10, null], "600 K": [0.11, 1.1, 9.9, null], "900 K": [0.11, 1.1, 9.6, null]}, "conductivity_over_relaxation_time_by_axis_1e18_per_ohm_m_s": {"a": {"300 K": [0.15, 1.5, 13, null], "600 K": [0.14, 1.4, 13, null], "900 K": [0.14, 1.4, 12, null]}, "c": {"300 K": [0.054, 0.53, 4.3, null], "600 K": [0.051, 0.5, 4.0, null], "900 K": [0.047, 0.46, 3.7, null]}}, "fermi_level_above_the_conduction_band_bottom_eV": {"300 K": [-0.03, 0.06, 0.28, null], "600 K": [-0.11, 0.02, 0.27, null], "900 K": [-0.22, -0.03, 0.25, null]}, "conductivity_mass_in_electron_masses": {"300 K": [0.24, 0.24, 0.28, null], "600 K": [0.25, 0.25, 0.29, null], "900 K": [0.26, 0.26, 0.29, null]}, "seebeck_mass_in_electron_masses": {"300 K": [0.26, 0.26, 0.27, null], "600 K": [0.26, 0.26, 0.28, null], "900 K": [0.27, 0.27, 0.28, null]}, "highest_power_factor_over_relaxation_time_1e10_W_per_m_K2_s": {"300 K": 2.3, "600 K": 6.3, "900 K": 11}, "doping_at_that_power_factor_per_cm3": {"300 K": 1e+19, "600 K": 3e+19, "900 K": 6e+19}, "seebeck_coefficient_at_that_power_factor_microvolt_per_K": {"300 K": -132, "600 K": -133, "900 K": -137}}, "structure": {"cell": {"a": 3.951, "c": 9.713}, "sites": [["Sm", "1a", 0, 0, 0], ["Bi", "2h", 0.5, 0.5, 0.2569], ["O", "4i", 0, 0.5, 0.1466], ["I", "1b", 0, 0, 0.5]], "relaxed_in": "r²SCAN", "starting_structure": "a measured one from the Crystallography Open Database"}, "ground_state": {"method": "r²SCAN", "program": "our DFT code", "energy_above_hull_meV_per_atom": 0, "magnetic_order_without_4f_moments": "none"}, "notes_on_the_results": {"notes": ["The bands are r²SCAN's, corrected by a fit to HSE06's own levels at 58 k-points. Near the edges the fit misses a point that is left out of it by about 2 meV, on average.", "The bands have a gap of 2.09 eV, against a gap of 1.69 eV in r²SCAN. The 4f electrons of Sm are held in the core. That leaves out their moments, which would scatter the carriers, and their levels, which may lie in the gap and trap them.", "Within 0.3 eV of their bottom, the conduction bands have minima at Γ (one valley).", "These bands leave out spin–orbit coupling, which our DFT code can't give with the PAW files that we made to hold 4f in the core. It would change the coefficient wherever it splits or moves a band's edge. In VASP's r²SCAN, the bands have a gap of 1.33 eV with it, and a gap of 1.67 eV without.", "A null Seebeck coefficient at one doping is where the Fermi level would lie over 0.5 eV beyond the gap, which wasn't calculated.", "The remaining notes are on the crystal's structure and ground state.", "The ground state's band edges weren't searched for again with spin–orbit coupling, so its gap with that may be too wide."]}, "run_times": {"this_property": ["Our DFT code, r²SCAN single point with band energies, 7 runs (8 atoms, 64 k-points): from 4 s (bands at 12 k-points) to 12 s (bands at 127 k-points) on 4 vCPUs (Intel Xeon), summing to 47 s.", "Gaussian-process model of a hybrid's correction to the bands, 3 runs: 1 s each on 4 vCPUs (AMD EPYC), summing to 3 s.", "Our DFT code, HSE06 single point with band energies, 2 runs (8 atoms, 36 k-points, light settings): 68 s (bands at 28 k-points) and 74 s (bands at 20 k-points) on 16 vCPUs (Intel Xeon).", "BoltzTraP2, band interpolation and Boltzmann transport (8 atoms, 4 bands, 257 irreducible k-points): 10 s on 4 vCPUs (AMD EPYC).", "BoltzTraP2, band interpolation and search for valleys (8 atoms, 4 bands, 257 irreducible k-points): 8 s on 4 vCPUs (AMD EPYC).", "Together these used 42 vCPU-minutes."]}}